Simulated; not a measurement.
{"formula": "GaAlSe3", "space_group": "Cc", "property": "Seebeck coefficient against doping and temperature", "of": {"carriers": "holes"}, "method": {"name": "Boltzmann equation at a constant relaxation time, on r²SCAN's bands with spin–orbit coupling and without rVV10", "program": "The DFT code and BoltzTraP2 26.3.1", "known_error": "In our only tests with gaps over 1 eV in r²SCAN, on three oxides and TiCoSb, whose gaps reach 2.2 eV, it fell short of all 14 measured coefficients, typically by a third."}, "notes": ["BoltzTraP2 interpolated the bands from 385 k-points that symmetry leaves distinct, and misses further points near the edges by about 1 meV.", "Each mass is that of one parabolic band with as many holes and the same conductivity or Seebeck coefficient.", "The values without an axis are for grains of all orientations side by side. In so low a symmetry the axes are the conductivity's principal ones, which are found anew at each doping and temperature.", "While one sign of carrier conducts, the coefficient depends on how the relaxation time changes with energy, and not on its length. The second set of values has scattering in proportion to the density of states, which in doped crystals missed measurements by more, nearly always falling short, and sometimes had the wrong sign.", "The highest power factor is sought among the dopings of 10¹⁷ to 10²¹ per cm³ that give the coefficient the carriers' own sign, and leave the Fermi level within 0.5 eV of the gap.", "Doping only moves the Fermi level in the static crystal's bands, which is crude at 10²¹ per cm³. Phonon drag and polarons are left out, and whether the crystal can be so doped or so heated isn't calculated.", "The remaining notes are on the crystal's structure and ground state.", "The gap in r²SCAN+rVV10 is typically 20 to 30% too narrow, by our tests."], "values": {"net_doping_per_cm3": [1e+18, 1e+19, 1e+20, 1e+21], "seebeck_coefficient_microvolt_per_K": {"300 K": [591, 395, 215, 76], "600 K": [695, 497, 302, 119], "900 K": [738, 539, 342, 149]}, "seebeck_coefficient_with_scattering_by_density_of_states_microvolt_per_K": {"300 K": [482, 287, 116, 52], "600 K": [616, 419, 230, 91], "900 K": [684, 486, 292, 120]}, "seebeck_coefficient_by_axis_microvolt_per_K": {"best conducting": {"300 K": [593, 397, 217, 79], "600 K": [697, 499, 303, 119], "900 K": [734, 536, 338, 142]}, "second": {"300 K": [571, 375, 194, 51], "600 K": [679, 481, 287, 122], "900 K": [757, 559, 364, 196]}, "third": {"300 K": [606, 410, 232, 69], "600 K": [702, 504, 307, 118], "900 K": [750, 552, 354, 166]}}, "conductivity_over_relaxation_time_1e18_per_ohm_m_s": {"300 K": [0.027, 0.27, 2.5, 17], "600 K": [0.019, 0.19, 1.8, 14], "900 K": [0.015, 0.15, 1.4, 12]}, "conductivity_over_relaxation_time_by_axis_1e18_per_ohm_m_s": {"best conducting": {"300 K": [0.068, 0.67, 6.1, 43], "600 K": [0.047, 0.47, 4.5, 37], "900 K": [0.037, 0.37, 3.7, 31]}, "second": {"300 K": [0.01, 0.1, 0.88, 4.5], "600 K": [0.0058, 0.058, 0.55, 3.9], "900 K": [0.0046, 0.046, 0.45, 3.9]}, "third": {"300 K": [0.004, 0.04, 0.37, 2.9], "600 K": [0.003, 0.03, 0.29, 2.3], "900 K": [0.0025, 0.025, 0.24, 2.1]}}, "fermi_level_below_the_valence_band_top_eV": {"300 K": [-0.11, -0.05, 0.02, 0.12], "600 K": [-0.29, -0.17, -0.05, 0.1], "900 K": [-0.5, -0.32, -0.14, 0.07]}, "conductivity_mass_in_electron_masses": {"300 K": [1.0, 1.0, 1.1, 1.7], "600 K": [1.5, 1.5, 1.6, 2.0], "900 K": [1.9, 1.9, 1.9, 2.3]}, "seebeck_mass_in_electron_masses": {"300 K": [2.1, 2.2, 2.4, 2.6], "600 K": [2.4, 2.4, 2.4, 2.2], "900 K": [2.2, 2.2, 2.2, 2.0]}, "highest_power_factor_over_relaxation_time_1e10_W_per_m_K2_s": {"300 K": 14, "600 K": 24, "900 K": 29}, "doping_at_that_power_factor_per_cm3": {"300 K": 3e+20, "600 K": 5e+20, "900 K": 7e+20}, "seebeck_coefficient_at_that_power_factor_microvolt_per_K": {"300 K": 140, "600 K": 175, "900 K": 184}, "gap_of_these_bands_eV": 1.96}, "structure": {"cell": {"a": 6.671, "b": 11.716, "c": 6.65, "beta": 108.49}, "sites": [["Ga", "4a", 0, 0.2474, 0], ["Al", "4a", 0.0306, 0.4149, 0.5039], ["Se", "4a", 0.3705, 0.0779, 0.6206], ["Se", "4a", 0.3886, 0.2572, 0.1124], ["Se", "4a", 0.3965, 0.4163, 0.6419]], "relaxed_in": "r²SCAN+rVV10", "starting_structure": "a calculated one, made by putting other elements into a structure from the Materials Project or the Crystallography Open Database and relaxing it with the learned potential PET-OMat"}, "ground_state": {"method": "r²SCAN+rVV10", "program": "dft", "energy_above_hull_meV_per_atom": 5, "magnetic_order": "none"}, "notes_on_the_results": {"notes": ["The bands have a gap of 1.96 eV, against a gap of 2.00 eV without spin–orbit coupling.", "Within 0.3 eV of their top, the valence bands have maxima at Γ (one valley), at the zone-boundary point k = (0, 1, 0) (one valley, in one spin–orbit branch, 0.09 eV lower) and at Γ (one valley, 0.24 eV lower). Here k is in the reciprocal axes of the conventional cell. Valleys with a barrier of under 15 meV between them count as one. Where the coupling parts the spins, a valley that is named for a point may lie beside it."]}, "run_times": {"this_property": ["r²SCAN single point, 2 runs (10 atoms): 20 s (36 k-points) and 28 s (180 k-points) on 4 vCPUs.", "r²SCAN single point with band energies (10 atoms, 36 k-points, bands at 98 k-points): 14 s on 16 vCPUs (AMD EPYC).", "r²SCAN single point with band energies (10 atoms, 36 k-points, bands at 32 k-points): 23 s on 4 vCPUs (AMD EPYC).", "r²SCAN+SOC single point with band energies, 3 runs (10 atoms, 36 k-points): from 17 s (bands at 55 k-points) to 2.1 min (bands at 177 k-points) on 16 vCPUs, summing to 3.9 min.", "BoltzTraP2, band interpolation and Boltzmann transport (10 atoms, 16 bands, 385 irreducible k-points): 9 s on 4 vCPUs (AMD EPYC).", "BoltzTraP2, band interpolation and search for valleys (10 atoms, 16 bands, 385 irreducible k-points): 5 s on 4 vCPUs (AMD EPYC).", "Together these used 72 vCPU-minutes."]}}